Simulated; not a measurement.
{"formula": "Ba2Hg3Pd7O14", "space_group": "C2/m", "property": "electric field gradients and quadrupole couplings", "method": {"name": "r²SCAN", "program": "dft", "known_error": "These runs use the DFT code's usual PAW data, as the ground state did."}, "notes": ["The gradients are for atoms at rest. Vzz is the tensor's principal value of largest size. A coupling is the size of eQVzz/h, for the isotope's tabulated quadrupole moment Q (Stone, IAEA, INDC(NDS)-0833, 2021). A site's number counts its element's sites in the structure's order.", "Spin–orbit coupling is left out, which can move the gradients at and beside Hg. In our tests it moved some heavy elements' by next to nothing, and Bi's in Bi₂Se₃ by over half.", "At Ba, O1, O2, O3, O4 and O5, a coarser mesh of k-points may change the gradient by up to a quarter, or by 0.04 × 10²¹ V/m² where it is small.", "The gradients are those of the magnetic state, whose order, uneven filling of the orbitals or slight distortion can give a site a gradient or an asymmetry that the structure's symmetry forbids. Where it makes a site's atoms differ, the largest is given. An NQR line leaves out the hyperfine field of that order, which would split it.", "The remaining notes are on the crystal's structure and ground state.", "Without a U, r²SCAN can turn an insulating oxide or halide with moments into a metal.", "r²SCAN can give a metal moments that are too large, or that the real one lacks, and can choose the wrong order."], "values": {"sites": {"Ba": {"Vzz_1e21_V_per_m2": 10.7, "asymmetry": 0.64, "isotope": "137Ba", "quadrupole_coupling_size_MHz": 61.3, "highest_NQR_line_MHz": 32.7}, "Hg1": {"Vzz_1e21_V_per_m2": -53.6, "asymmetry": 0.3, "Vzz_axis": "towards a neighbouring O", "isotope": "201Hg", "quadrupole_coupling_size_MHz": 502, "highest_NQR_line_MHz": 255}, "Hg2": {"Vzz_1e21_V_per_m2": 13.1, "asymmetry": 0.7, "Vzz_axis": "at 74° to its shortest bond (to O)", "isotope": "201Hg", "quadrupole_coupling_size_MHz": 123, "highest_NQR_line_MHz": 66.3}, "Pd1": {"Vzz_1e21_V_per_m2": null}, "Pd2": {"Vzz_1e21_V_per_m2": null}, "Pd3": {"Vzz_1e21_V_per_m2": null}, "Pd4": {"Vzz_1e21_V_per_m2": null}, "O1": {"Vzz_1e21_V_per_m2": -13.3, "asymmetry": 0.59, "isotope": "17O", "quadrupole_coupling_size_MHz": 8.2, "highest_NQR_line_MHz": 2.32}, "O2": {"Vzz_1e21_V_per_m2": -5.44, "asymmetry": 0.15, "isotope": "17O", "quadrupole_coupling_size_MHz": 3.37, "highest_NQR_line_MHz": 1.01}, "O3": {"Vzz_1e21_V_per_m2": -9.02, "asymmetry": 0.69, "isotope": "17O", "quadrupole_coupling_size_MHz": 5.58, "highest_NQR_line_MHz": 1.56}, "O4": {"Vzz_1e21_V_per_m2": -4.86, "asymmetry": 0.03, "isotope": "17O", "quadrupole_coupling_size_MHz": 3.01, "highest_NQR_line_MHz": 0.902}, "O5": {"Vzz_1e21_V_per_m2": -14.2, "asymmetry": 0.49, "isotope": "17O", "quadrupole_coupling_size_MHz": 8.82, "highest_NQR_line_MHz": 2.54}}}, "structure": {"cell": {"a": 10.615, "b": 6.285, "c": 10.943, "beta": 90.62}, "sites": [["Ba", "4i", 0.4935, 0, 0.2058], ["Hg", "2a", 0, 0, 0], ["Hg", "4i", 0.1755, 0, 0.6955], ["Pd", "2c", 0, 0, 0.5], ["Pd", "4e", 0.25, 0.25, 0], ["Pd", "4f", 0.25, 0.25, 0.5], ["Pd", "4i", 0.1687, 0, 0.2786], ["O", "4i", 0.0077, 0, 0.185], ["O", "4i", 0.3128, 0, 0.401], ["O", "4i", 0.3629, 0, 0.9914], ["O", "8j", 0.0924, 0.2152, 0.3962], ["O", "8j", 0.2527, 0.2288, 0.1843]], "relaxed_in": "r²SCAN", "starting_structure": "a measured one from the Crystallography Open Database"}, "ground_state": {"method": "r²SCAN", "program": "dft", "energy_above_hull_meV_per_atom": 0, "magnetic_order": "ferromagnetic"}, "notes_on_the_results": {"notes": ["In 10²¹ V/m², Vzz comes out as −4.57 (asymmetry 0.73) at Pd1, +5.37 (asymmetry 0.30) at Pd2, −4.56 (asymmetry 0.72) at Pd3 and −1.47 (asymmetry 0.46) at Pd4. That isn't given as a value, since it's what is left of large parts that cancel, on which our codes have disagreed.", "We haven't compared a gradient at Hg1 and Hg2 with measurement, so the known error doesn't cover it."]}, "run_times": {"this_property": ["r²SCAN single point with electric field gradients (26 atoms, 288 k-points, spin-polarised): 3.1 min on 16 vCPUs (Intel Xeon).", "r²SCAN single point with electric field gradients on a coarser k-mesh as a check (26 atoms, 144 k-points, spin-polarised): 2.1 min on 16 vCPUs (Intel Xeon).", "Together these used 83 vCPU-minutes."]}}